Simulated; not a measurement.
{"formula": "Y3Mg2C", "space_group": "Cmmm", "property": "a calculation that gave no result", "of": {"calculation": "magnetocrystalline anisotropy", "settings": {"functional": "r2SCAN", "self-consistent": false}}, "method": {"name": "magnetocrystalline anisotropy, for the crystal as relaxed in r²SCAN", "program": "dft"}, "notes": ["The remaining notes are on the crystal's structure and ground state.", "r²SCAN can give a metal moments that are too large, or that the real one lacks, and can choose the wrong order."], "structure": {"cell": {"a": 5.099, "b": 16.498, "c": 3.549}, "sites": [["Y", "2a", 0, 0, 0], ["Y", "4j", 0, 0.3965, 0.5], ["Mg", "4i", 0, 0.2024, 0], ["C", "2b", 0.5, 0, 0]], "relaxed_in": "r²SCAN", "starting_structure": "a calculated one from the Alexandria database"}, "ground_state": {"method": "r²SCAN", "program": "dft", "energy_above_hull_meV_per_atom": 45, "magnetic_order": "ferromagnetic"}, "notes_on_the_results": {"notes": ["The anisotropy is not settled, since the spins' response to spin–orbit coupling could not be solved."]}, "run_times": {"this_calculation": ["r²SCAN single point with force-theorem magnetic anisotropy, stopped by an error (6 atoms, 288 k-points, spin-polarised): 46 s on 16 vCPUs (AMD EPYC)."]}}